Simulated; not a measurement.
{"formula": "YMg2CuAu4", "space_group": "R-3m", "property": "Bader charges", "method": {"name": "r²SCAN, with Bader's analysis of the density", "program": "our DFT code", "known_error": "In our tests on over 100 crystals, our DFT code's and VASP's mean charges of an element differed by 0.01 e in the median, and by about 0.3 e at most, in perchlorates, where our DFT code's match a calculation with all the electrons."}, "notes": ["Sites are numbered by element in the order of the structure's list, and are given only where an element's atoms differ by 0.05 e or more.", "A Bader charge is not an oxidation state: in a salt it's usually smaller, and in an alloy it also counts how the atoms share the space.", "Our own script averages the atoms' charges, and gives any maximum of the density on a bond between two like atoms of a non-metal or metalloid to those atoms.", "Electrons between the atoms, as in an electride, count as an atom's unless the density has a maximum there.", "The values leave out spin–orbit coupling."], "structure": {"cell": {"a": 4.519, "c": 25.188}, "sites": [["Y", "3a", 0, 0, 0], ["Mg", "6c", 0, 0, 0.2381], ["Cu", "3b", 0, 0, 0.5], ["Au", "6c", 0, 0, 0.128], ["Au", "6c", 0, 0, 0.3954]], "relaxed_in": "r²SCAN", "starting_structure": "a calculated one from the Alexandria database"}, "values": {"mean_charges_e": {"Y": 1.84, "Mg": 1.6, "Cu": 0.23, "Au": -1.32}, "charges_of_unlike_sites_e": {"Au1": -1.1, "Au2": -1.54}, "mean_basin_volumes_Å3": {"Y": 15.5, "Mg": 5.8, "Cu": 12.4, "Au": 27.3}}, "ground_state": {"method": "r²SCAN", "program": "our DFT code", "energy_above_hull_meV_per_atom": 96, "magnetic_order": "none"}, "run_times": {"this_property": ["Our DFT code, r²SCAN single point with Bader charges (8 atoms, 722 k-points): 37 s on 4 vCPUs (Intel Xeon)."]}}